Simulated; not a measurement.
{"step": "AlH(EtCp)* → Al(EtCp)* + H*", "abbreviations": {"EtCp": "ethylcyclopentadienyl, C7H9"}, "face": "RuAl(110)", "about": "Part of a network of reactions for the thermal atomic layer deposition of RuAl on itself. The slab was cut from the crystal at rev-vdW-DF2's lattice (a = 2.993 Å), and is 6.3 Å thick, with its lowest 50% of atoms held and Al and Ru outermost. In rev-vdW-DF2 its surface energy is 42% above that of the lowest face that was tried, (100), at chemical potentials midway between those of the film's equilibria with its two neighbouring solids. In rev-vdW-DF2's tests of this slab with Cl, CO and an adatom, a finer k-mesh than the energies' moved an energy of adsorption by up to 0.007 eV (0.4%), a wider cell (where the site was the same) by 0.01 eV (0.6%), and more held layers by 0.05 eV (2.7%), where the percentages are of those energies' mean size. The clean slab has no moment in rev-vdW-DF2, but r²SCAN+rVV10 has a magnetic state that is 1 meV an atom lower, which isn't used.", "method": "Plane-wave PAW DFT in our DFT code. rev-vdW-DF2 made the structures and vibrations, from starts that learned potentials proposed, and r²SCAN+rVV10, optB88-vdW and RPBE are single points on those structures. optB88-vdW is close kin to rev-vdW-DF2, so their agreement shows little, and RPBE has no dispersion, so it binds large fragments too weakly. A star marks what is adsorbed. Each fragment is alone in its cell on a clean face, where a film that grows is crowded and rough. Energies are electronic, with no zero-point energy unless they say so. The slab is Al32Ru32, with its lowest 32 atoms held, in a cell of 1.01 nm² by 25 Å, with a dipole correction. Its k-mesh is 2×2 shifted for structures and 3×3 for energies, which are extrapolated from a Gaussian smearing of 0.2 eV. Each energy had a search for lower electronic states. rev-vdW-DF2's also tested for a magnet, and the other methods have spin only where it found one. Wavenumbers are with the slab held still, so by the reduced mass the stretch of a bond to one of its atoms is too low, by up to about half where that atom is much the lighter. Reactants and products are each at their lowest found, and apart, from runs that aren't among those timed here. Atoms count as bonded within 1.22 times the sum of their covalent radii plus 0.1 Å, and hollows of different stacking aren't told apart.", "search": "The learned potential PET-MAD began 18 scans and 40 guesses with the bonds half made, and refined the lowest, which it also tried at 24 other places. Another learned potential climbed from 32 copies of the lowest tops. DFT tried 3 of the lowest paths, and a lower one may exist. Moves between sites and conformers are taken to be faster than the step. One calculator jumped between all these structures, which is the likely cause of any warning on its trajectory's energy.", "known_errors": ["Against 15 barriers of small molecules on Ru, Rh, Ir and NiAl, derived from measurements (three are those of functionals that match molecular beams, one of them RPBE), the mean absolute error was 0.41 eV (46% of the mean size) in rev-vdW-DF2, 0.50 (55%) in r²SCAN+rVV10, 0.35 (39%) in optB88-vdW and 0.16 (18%) in RPBE. On average rev-vdW-DF2 put the 7 from the gas 0.56 eV (77%) too low, the 5 splittings on the surface 0.29 eV (31%) too low and the 3 recombinations 0.28 eV (22%) too high. In rev-vdW-DF2, 29 differences between them of over 0.2 eV (0.87 on average) were 58% off, and 86% had the right sign. So rev-vdW-DF2 missed our pass mark (0.2 eV and 25%, with differences under 50% off and 85% right in sign). RPBE met it. Trends between faces are barely tested. No measured case had a halogen, a precursor or a large ligand, or was on Mo or a silicide.", "In all 26 whole reactions that were checked against tabulated enthalpies (of metal halides, carbonyls and RuO₄), all four methods put the way from the gaseous precursor to the film too far uphill, by a mean 1.6 to 1.9 eV a molecule (47% to 57% of the mean size). Their spread doesn't show this error, and how it's shared among the steps is unknown.", "A random 162 steps were searched again on PET-MAD alone, about three times as hard and from another seed. In rev-vdW-DF2 its top was over 0.1 eV lower (about 14% of a typical barrier) in 24, and that much higher in 11. Only 10 of the lower ones were converged saddles that lead to the products, and those were at most 0.5 eV lower.", "As a test of the program alone, VASP made r²SCAN+rVV10 single points on the same structures for 1099 steps of smaller fragments without spin. Its barriers differed from our DFT code's by a mean 0.004 eV (0.6% of their mean size), and by at most 0.03."], "outcome": "On the lowest proposed path DFT found no saddle, and its start relaxed straight to the products. The top is no stationary point: DFT relaxed it with its reacting coordinates held where PET-MAD's path was highest, and with springs on any other bond within the adsorbate that was about to part.", "top_above_the_reactants_eV": {"rev-vdW-DF2": 0.02, "r²SCAN+rVV10": -0.13, "optB88-vdW": -0.11, "RPBE": -0.7, "range": "0.72 eV, 300% of their mean size (0.15 eV without RPBE)"}, "reaction_energy_eV": {"rev-vdW-DF2": -0.02, "r²SCAN+rVV10": -0.17, "optB88-vdW": -0.13, "RPBE": -0.73, "range": "0.71 eV, 270% of their mean size (0.15 eV without RPBE)", "signs": "too near zero to tell"}, "rates": {"about": "By transition-state theory, at kT/h over the highest in free energy of the top and the two sides, with no tunnelling, diffusion or count of equivalent paths. Where two fragments meet, a constant is per site, and is to be multiplied by both coverages. The adsorbate's atoms vibrate harmonically on a rigid slab, with imaginary modes and those under 50 cm⁻¹ raised to that, which understates the entropy of what is loosely bound.", "°C": [200, 300, 400], "forward": "In every method its free energy only falls, so it's at the theory's ceiling of kT/h, about 1e13 per s.", "backward": {"rev-vdW-DF2_zero_point_change_to_the_top_eV": -0.04, "rev-vdW-DF2_prefactor_over_the_top_at_300_°C_per_s": "1.5e+13", "log10_rate_constant_per_s": {"rev-vdW-DF2": [12.3, 12.3, 12.3], "r²SCAN+rVV10": [10.8, 11.0, 11.2], "optB88-vdW": [11.1, 11.3, 11.5], "RPBE": [4.7, 6.0, 7.0], "range": [7.6, 6.3, 5.3], "range_without_RPBE": [1.5, 1.3, 1.1]}}}, "in_rev-vdW-DF2": {"apart": {"AlH(EtCp)*": "Al to 1 Al and 2 Ru; C to 1 Ru (×4); H to 1 Ru", "Al(EtCp)*": "Al to 2 Al and 2 Ru", "H*": "H to 2 Ru"}, "along_the_path": {"top": {"eV_against_the_top_on_the_structures_mesh": 0.0, "parting_Al1–H18_Å": 2.26, "bonded": "Al to 2 Al and 2 Ru; H to 1 Ru"}, "after": {"eV_against_the_top_on_the_structures_mesh": -0.16, "parting_Al1–H18_Å": 3.05, "bonded": "Al to 2 Al and 2 Ru; H to 2 Ru"}}, "at_the_top": {"bonds_to_the_slab_Å": {"Al1–Ru(s)": [2.4, 2.56], "Al1–Al(s)": [2.85, 2.99], "H18–Ru(s)": [1.65]}, "own_bonds_Å": {"C2–C6": 1.53, "Al1–C9": 2.33, "C6–C9": 1.5, "Al1–C10": 2.25, "C9–C10": 1.43, "Al1–C12": 2.2, "C10–C12": 1.43, "Al1–C14": 2.23, "C12–C14": 1.42, "Al1–C16": 2.3, "C9–C16": 1.43, "C14–C16": 1.43}, "bader_charge_e": 0.78, "bader_charges_e": {"Al1": 1.79, "C2": 0.02, "C6": 0.05, "C9": -0.17, "C10": -0.22, "C12": -0.26, "C14": -0.23, "C16": -0.2}, "work_function_eV": {"clean": 4.91, "with_it": 4.03}, "d_band_centre_of_the_bonded_atoms_when_clean_eV": -0.83, "largest_move_of_a_slab_atom_Å": 0.15, "wavenumbers_cm-1": "183i 40 49 57 100 134 142 160 184 193 226 253 262 327 413 461 592 600 617 746 776 795 838 847 871 904 973 1017 1036 1045 1049 1057 1189 1217 1232 1296 1334 1340 1361 1385 1400 1411 1434 1467 1827 2758 2770 2929 2968 3020 3130 3137 3145 3153", "structure_Å": "Al1 0.00 0.00 1.98; C2 -2.74 2.77 3.27; H3 -3.73 3.24 3.18; H4 -2.21 3.23 4.12; H5 -2.17 3.04 2.35; C6 -2.87 1.26 3.41; H7 -3.37 0.85 2.50; H8 -3.54 1.02 4.24; C9 -1.57 0.52 3.62; C10 -0.30 1.08 3.93; H11 -0.07 2.14 4.00; C12 0.65 0.02 4.08; H13 1.70 0.14 4.30; C14 -0.04 -1.21 3.86; H15 0.40 -2.20 3.87; C16 -1.40 -0.90 3.57; H17 -2.17 -1.62 3.31; H18 1.25 1.83 1.53; Al(s) -1.68 1.03 -0.08; Al(s) 1.75 -1.39 -0.01; Ru(s) 0.95 1.11 0.08; Ru(s) -0.85 -1.44 0.03"}}, "notes": ["Another path has a saddle in rev-vdW-DF2, at +0.36 eV from this top.", "In r²SCAN+rVV10, optB88-vdW, RPBE the top lies below the reactants or the products, so the barrier is only the rise to the higher of those."], "notes_on_the_results": {"doubts": ["AlH(EtCp)* has a ring that lies on the slab, and holds its Al by only one carbon, so it's well on the way to splitting."]}, "run_times": ["a search for a fragment's poses with the learned potential PET-MAD (82 atoms): 862 s on 16 vCPUs (AMD EPYC).", "a search for a step's saddles with the learned potential PET-MAD (82 atoms): 597 s on 16 vCPUs (AMD EPYC).", "rev-vdW-DF2 search for a saddle and its ends in our DFT code, with the learned potential PET-MAD choosing the steps, 2 runs (82 atoms): 109 to 685 s each on 16 vCPUs (AMD EPYC, Intel Xeon).", "rev-vdW-DF2 relaxation of a slab in our DFT code (64 atoms): 22 s on 16 vCPUs (AMD EPYC).", "rev-vdW-DF2 single point on a slab in our DFT code, with a search for lower electronic states, 3 runs (64 to 82 atoms): 15 to 640 s each on 16 vCPUs (AMD EPYC, Intel Xeon).", "r²SCAN+rVV10 single point on a slab in our DFT code, with a search for lower electronic states, 2 runs (64 to 82 atoms): 86 to 202 s each on 16 vCPUs (AMD EPYC, Intel Xeon).", "optB88-vdW single point on a slab in our DFT code, with a search for lower electronic states, 2 runs (64 to 82 atoms): 29 to 82 s each on 16 vCPUs (AMD EPYC, Intel Xeon).", "RPBE single point on a slab in our DFT code, with a search for lower electronic states, 2 runs (64 to 82 atoms): 24 to 80 s each on 16 vCPUs (AMD EPYC, Intel Xeon).", "searches for saddles and their ends with a learned potential, and not DFT (82 atoms): 20 s on one shared H100.", "rev-vdW-DF2 force constants of an adsorbate by finite differences in our DFT code, 3 runs (82 atoms): 487 to 1,188 s each on 16 vCPUs (Intel Xeon)."]}